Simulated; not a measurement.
{"formula": "Y3Ir2Ga7", "space_group": "Cmmm", "property": "Bader charges", "method": {"name": "r²SCAN, with Bader's analysis of the density", "program": "our DFT code", "known_error": "In our tests on over 100 crystals, our DFT code's and VASP's mean charges of an element differed by 0.01 e in the median, and by about 0.3 e at most, in perchlorates, where our DFT code's match a calculation with all the electrons."}, "notes": ["Sites are numbered by element in the order of the structure's list, and are given only where an element's atoms differ by 0.05 e or more.", "A Bader charge is not an oxidation state: in a salt it's usually smaller, and in an alloy it also counts how the atoms share the space.", "Our own script averages the atoms' charges, and gives any maximum of the density on a bond between two like atoms of a non-metal or metalloid to those atoms.", "Electrons between the atoms, as in an electride, count as an atom's unless the density has a maximum there.", "The values leave out spin–orbit coupling."], "values": {"mean_charges_e": {"Y": 1.69, "Ir": -1.73, "Ga": -0.23}, "charges_of_unlike_sites_e": {"Y1": 1.51, "Y2": 1.79, "Ga1": -0.66, "Ga2": -0.62, "Ga3": 0.07, "Ga4": 0.07}, "mean_basin_volumes_Å3": {"Y": 15.9, "Ir": 25.8, "Ga": 19.0}}, "structure": {"cell": {"a": 4.184, "b": 26.348, "c": 4.206}, "sites": [["Y", "2a", 0, 0, 0], ["Y", "4j", 0, 0.3192, 0.5], ["Ir", "4i", 0, 0.1308, 0], ["Ga", "2c", 0.5, 0, 0.5], ["Ga", "4i", 0, 0.2237, 0], ["Ga", "4i", 0, 0.4178, 0], ["Ga", "4j", 0, 0.0824, 0.5]], "relaxed_in": "r²SCAN", "starting_structure": "a calculated one from the Alexandria database"}, "ground_state": {"method": "r²SCAN", "program": "our DFT code", "energy_above_hull_meV_per_atom": 47, "magnetic_order": "none"}, "repeats": [{"of": "Bader's analysis", "report": ["The program critic2 divided VASP's r²SCAN density of our DFT code's structure among the atoms by Bader's method.", "Bader charges, in e, as each element's mean: Y +1.69, Ir −1.73 and Ga −0.23.", "Where an element's atoms differ, their charges by site are: Y1 +1.51, Y2 +1.78, Ga1 −0.66, Ga2 −0.61, Ga3 +0.08 and Ga4 +0.06."]}], "run_times": {"this_property": ["Our DFT code, r²SCAN single point with Bader charges (12 atoms, 480 k-points): 16 s on 16 vCPUs (AMD EPYC)."]}}